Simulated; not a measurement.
{"formula": "Ba2Rh2Zn3", "space_group": "C2/m", "property": "optical response and colour of a metal", "method": {"name": "r²SCAN", "program": "dft", "known_error": "In our tests on 21 metals, its reflectance near 633 nm missed the measured one by 4 percentage points in the median, but by 19 to 28 in copper, TiN and AuAl₂, and in an earlier test by 38 in VN."}, "notes": ["The spectrum is that of independent particles, without local fields or spin–orbit coupling. The free electrons' damping isn't calculated, but taken as 0.1 eV. The transitions between bands are smeared by 0.1 eV, and their lifetimes, which would smooth peaks and dips, are left out.", "A reflectance is a flat surface's at normal incidence, and the colour is that of its mirror reflection in daylight. They and ε are means over polarisations. The film is free-standing and has that mean ε, and the sunlight is AM1.5G. The sphere is far smaller than the wavelength, and a value for a range is a mean over photon energy.", "The lowest plasmon is taken as the first energy at which ε₁ rises through zero with an ε₂ under 2, or under 5 if that zero is sharp. The strongest peak of energy loss can lie far higher. Over 8 eV ε₁ often grazes zero, so the plasmon can be many eV wide, and another zero could have counted. Its energy hasn't been tested against measurement."], "values": {"unscreened_plasma_energy_of_free_electrons_eV": 3.3, "least_unscreened_plasma_energy_over_polarisations_eV": 2.53, "polarisation_of_plasmon_and_onset": "in the direction in which the crystal conducts best", "lowest_plasmon_eV": 9.74, "interband_onset_eV": null, "reflectance_percent": {"450 nm": 51, "550 nm": 54, "633 nm": 54, "650 nm": 54}, "permittivity_at_633_nm": {"ε1": -2.1, "ε2": 15}, "interband_ε2": {"0.5 eV": 67, "0.75 eV": 43, "1 eV": 37, "1.25 eV": 23, "1.5 eV": 17, "2 eV": 15, "3 eV": 9.1, "5 eV": 4.1}, "plasmonic_quality_−ε1/ε2_at_633_nm": 0.13, "colour_CIELAB": {"L*": 78, "a*": 0, "b*": 3, "C*": 3}, "sunlight_absorbed_by_an_opaque_piece_percent": 42, "daylight_through_a_10_nm_film_percent": 31, "width_of_hyperbolic_range_eV": 0.0, "absorption_of_a_small_sphere_in_water_um2_per_um3": {"400 to 700 nm": 21, "700 to 1350 nm": 6.0}, "mean_interband_ε2_from_800_to_2500_nm": 35}, "structure": {"cell": {"a": 11.413, "b": 4.223, "c": 7.64, "beta": 120.43}, "sites": [["Ba", "4i", 0.3721, 0, 0.2361], ["Rh", "4i", 0.3721, 0, 0.8021], ["Zn", "2a", 0, 0, 0], ["Zn", "4i", 0.1716, 0, 0.4236]], "relaxed_in": "r²SCAN", "starting_structure": "a calculated one from the Alexandria database"}, "ground_state": {"method": "r²SCAN", "program": "dft", "energy_above_hull_meV_per_atom": 30, "magnetic_order": "none"}, "notes_on_the_results": {"notes": ["The free electrons' plasma energy is 3.30 eV (3.9 along b, 3.3 perpendicular to the ab plane and 2.5 along a). The plasmon is given for light polarised in the direction in which the crystal conducts best. That polarisation's ε₁ first rises through zero at 6.18 eV, but with an ε₂ of 2.5 that is too damped to count as a plasmon. With such a loss a zero counts only if its width is under a fifth of its energy, and this one's width is 2.50 eV. The lowest zero that is sharp, or has little loss, is the plasmon at 9.74 eV.", "For light polarised in the direction in which the crystal conducts best, the ε₂ of the transitions between bands is already over 1 at 0.3 eV, the lowest energy that is looked at, so no onset is given. A clear window, in which it stays under 1 just above the plasmon, is looked for only where the plasmon lies under 5 eV.", "At 633 nm, by axis, ε is −8.9 + 16i along b, −3.4 + 15i at 49° from c and 6.1 + 16i at 18° from a. Depending on the polarisation, the reflectance runs from 45 to 63%, a contrast of 18 points.", "The absorption of a small sphere of it in water has no strong, clear peak between 0.5 and 5 eV, but rises to 84 μm² per μm³ by 5 eV. The sphere's plasmon needs ε₁ near −3.5 and a small ε₂.", "From 4.48 eV to 6.63 eV, ε₁ is negative for one polarisation and positive for another, and that is the widest of several such stretches. But to count as hyperbolic it has to be larger in size than ε₂ in both, and no such range is 0.05 eV wide. Within that stretch it comes nearest at 5.58 eV, where ε is −1.1 + 3.0i along b and 2.0 + 5.8i at 8° from a."]}, "run_times": {"this_property": ["r²SCAN single point with independent-particle optics (7 atoms, 400 k-points, 200-point k-mesh for the optics, 113 bands, k·p interpolation between the k-points): 2.0 min on 4 vCPUs (AMD EPYC)."]}}